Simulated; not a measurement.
{"material": "amorphous Zr₇₇Ni₉P₈Ta₆", "nominal_atomic_percent": {"Ni": 9.0, "P": 8.0, "Ta": 6.0, "Zr": 77.0}, "how_its_cells_were_made": "The learned potential PET-MAD-S 1.6 cooled 6 melts of about 100 atoms (starting temperature 2300 to 2500 K) at 25 to 28 K/ps, with its pressure corrected to DFT's, to 45% of their starting temperature, and then to 300 K in a few ps. VASP, in r²SCAN at one k-point, without spin, then relaxed each glass's atoms and volume at 0 K. So fast a quench leaves more disorder than a real glass has, and the composition may really crystallise or unmix.", "cell": "Number 3 of 6. One cell's values scatter about the glass's.", "atoms_in_the_cell": {"Ni": 9, "P": 8, "Ta": 6, "Zr": 77}, "structure": {"method": "A learned potential's quench, relaxed in r²SCAN by VASP.", "cubic_cell_side_angstrom": 12.802, "positions_angstrom": {"Ni": [[2.38, 11.62, 8.88], [2.95, 4.39, 0.91], [6.34, 8.58, 9.11], [9.2, 2.7, 1.57], [1.09, 12.26, 0.11], [11.48, 7.82, 3.73], [6.78, 12.49, 11.42], [9.11, 0.25, 7.69], [4.52, 8.36, 6.9]], "P": [[6.5, 3.37, 6.5], [8.96, 5.76, 10.19], [1.23, 8.11, 0.48], [3.11, 8.14, 3.21], [5.71, 4.38, 10.54], [3.85, 7.93, 10.93], [8.38, 0.92, 4.99], [0.26, 11.79, 4.11]], "Ta": [[9.08, 9.96, 1.13], [11.93, 0.89, 8.49], [10.9, 9.19, 10.89], [11.86, 8.03, 8.53], [12.06, 0.97, 11.36], [12.72, 6.75, 6.21]], "Zr": [[4.58, 3.09, 8.47], [6.87, 2.9, 3.92], [10.7, 10.65, 7.77], [7.26, 10.07, 3.47], [7.2, 1.82, 9.93], [9.14, 2.73, 6.83], [11.26, 3.18, 0.05], [4.15, 2.39, 5.29], [0.03, 11.06, 9.93], [1.84, 2.12, 7.95], [9.06, 7.64, 3.03], [7.94, 5.05, 2.16], [9.8, 12.43, 9.96], [8.1, 5.37, 5.34], [11.58, 8.29, 0.94], [1.25, 7.58, 10.66], [10.78, 10.46, 3.23], [6.54, 0.79, 6.94], [10.31, 5.61, 7.8], [8.98, 12.8, 2.63], [5.66, 7.62, 3.98], [1.64, 2.09, 0.4], [12.15, 3.38, 6.97], [3.19, 5.1, 11.13], [8.99, 8.18, 9.13], [5.8, 12.8, 3.92], [8.16, 10.12, 11.37], [0.45, 3.46, 10.46], [1.95, 4.46, 5.7], [9.98, 8.09, 6.0], [2.73, 7.25, 5.66], [0.84, 6.79, 3.12], [10.91, 5.36, 1.86], [7.22, 4.93, 8.47], [6.71, 11.81, 1.06], [10.12, 3.01, 9.79], [9.21, 0.79, 12.43], [9.13, 7.14, 12.57], [6.89, 1.98, 0.9], [10.23, 2.68, 3.81], [11.12, 5.27, 4.71], [5.54, 10.56, 6.11], [5.26, 9.94, 11.99], [2.55, 12.78, 3.06], [8.16, 4.05, 11.94], [2.71, 10.28, 4.9], [4.82, 12.78, 9.72], [0.66, 3.58, 2.93], [8.45, 11.09, 5.76], [0.73, 11.94, 6.89], [5.02, 5.39, 6.02], [3.63, 7.4, 0.7], [4.18, 2.28, 2.21], [0.95, 1.5, 5.09], [1.16, 5.62, 8.41], [4.14, 9.86, 9.05], [12.1, 0.65, 2.18], [11.49, 11.32, 0.07], [2.04, 0.62, 10.62], [3.73, 5.31, 3.23], [5.52, 4.76, 0.57], [12.58, 9.5, 5.38], [4.23, 6.51, 8.71], [7.0, 7.85, 6.75], [4.51, 2.33, 11.73], [2.3, 10.16, 11.86], [7.25, 11.08, 8.68], [4.4, 10.23, 2.24], [6.33, 6.93, 11.1], [1.6, 8.99, 7.76], [0.75, 5.49, 0.33], [3.58, 12.76, 6.69], [10.95, 0.11, 5.45], [3.84, 12.54, 0.28], [1.19, 10.16, 2.15], [6.66, 8.05, 1.18], [11.41, 6.02, 10.86]]}}, "density": {"method": "The volume that VASP's r²SCAN gave after the learned potential's quench.", "known_error": "Against 31 measured amorphous metals it was 3% high on average, and its root-mean-square error in a change was 9%.", "g_per_cm3": 7.03}, "resistivity": {"method": "Calculated by the Kubo–Greenwood formula, in r²SCAN without spin, by our plane-wave PAW DFT code, at 500 eV on a shifted 3×3×3 mesh. The formula's delta function is broadened to a half-width of 0.1 eV at 1/e of its height. The conductivity is averaged over the axes. The structure is VASP's relaxed one, with no thermal motion, so the temperature enters only by the Fermi function. Spin–orbit coupling, localisation beyond the cell, and a real sample's impurities, voids and surfaces are left out.", "known_error": "It narrowly missed our bar on 93 measured amorphous metals with under 40% of Mn, Fe and Co. It was about 10% low on average, and the root-mean-square error of the logarithm was 26% (32% among films), against 53% for one constant. By a split made afterwards, the 71 that are based on transition metals give 21% against 28%, with 83% of clearly different pairs in the right order, where our bar is 85%. All ten that measure over 300 µΩ cm came out at 0.4 to 0.7 of that. Only one of the 93 held nitrogen, and none was a boride or phosphide of an early transition metal.", "at_300_k_microohm_cm": 163.0, "at_other_broadenings_microohm_cm": {"0.05 eV": 168.0, "0.2 eV": 159.0, "0.4 eV": 152.0}, "notes_on_the_results": {"cautions": ["Among the checked alloys that were calculated at 100 to 200 µΩ cm, one constant did as well as this method (22%), so a small difference from another such alloy may not be real."]}}, "density_of_states": {"method": "Our sums over the same levels, in r²SCAN without spin, by our plane-wave PAW DFT code, each broadened by exp(−x²/s²) with s = 0.15 eV, and counting both spins.", "known_error": "It wasn't checked against measurements. A measured Sommerfeld coefficient is larger than the bare one, by the electrons' coupling to vibrations and spins.", "at_the_fermi_level_per_ev_and_atom": 0.99}, "run_times": ["r²SCAN ground state and Kubo–Greenwood sums in our DFT code (100 atoms): 456 s on 16 vCPUs (AMD EPYC)."]}